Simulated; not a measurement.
{"formula": "Au5Ga2Sn2", "space_group": "C2/m", "property": "plasma frequency and Fermi velocity", "method": {"name": "r²SCAN", "program": "The DFT code and BoltzTraP2 26.3.1", "known_error": "In our tests on 28 metals, its plasma frequencies missed the measured ones by 13% in the median and were mostly too high, most of all in the magnets Fe and FeSn, at 1.7 and 2.6 times the measured."}, "notes": ["BoltzTraP2 interpolated the bands from 2254 irreducible k-points. The sums over the Fermi surface are at 300 K, without spin–orbit coupling. The plasma frequency is Drude's, unscreened. All electrons are taken to have one mean free path λ, which isn't calculated. Correlations that make electrons heavier are left out."], "structure": {"cell": {"a": 12.981, "b": 4.459, "c": 8.488, "beta": 127.53}, "sites": [["Au", "2a", 0, 0, 0], ["Au", "4i", 0.1146, 0, 0.6995], ["Au", "4i", 0.3568, 0, 0.7392], ["Ga", "4i", 0.1265, 0, 0.4026], ["Sn", "4i", 0.3706, 0, 0.0864]], "relaxed_in": "r²SCAN", "starting_structure": "a calculated one from the Alexandria database"}, "values": {"plasma_frequency_eV": 5.42, "rms_fermi_velocity_1e5_m_per_s": 7.99, "resistivity_times_mean_free_path_1e-16_ohm_m2": 14.2, "lowest_plasma_frequency_eV": 4.68, "highest_plasma_frequency_eV": 5.82, "resistivity_times_mean_free_path_along_best_axis_1e-16_ohm_m2": 12.5, "resistivity_times_mean_free_path_along_worst_axis_1e-16_ohm_m2": 18.0}, "ground_state": {"method": "r²SCAN", "program": "dft", "energy_above_hull_meV_per_atom": 76, "magnetic_order": "none"}, "notes_on_the_results": {"notes": ["The plasma frequency is 5.82 eV along b, 5.68 at 10° from the normal to the bc plane and 4.68 at 10° from c, with a root mean square of 5.42. On their own k-mesh, these sums have 0.38 states per eV and atom at the Fermi level.", "The resistivity times λ is 12.5 × 10⁻¹⁶ Ω m² along b, 13.3 at 11° from the normal to the bc plane and 18.0 at 11° from c, with a harmonic mean of 14.2.", "The remaining notes are on the crystal's structure and ground state.", "Another structure of this formula, one from Alexandria in space group C2/m too but with its atoms arranged differently, lies 54 meV per atom below the crystal."]}, "run_times": {"this_property": ["r²SCAN single point with band energies, 8 runs (9 atoms, 240 k-points): from 11 s (bands at 119 k-points) to 47 s (bands at 320 k-points) on 16 vCPUs, summing to 3.8 min.", "BoltzTraP2, band interpolation and Boltzmann transport, 4 runs (9 atoms, 6 bands): from 11 s (850 irreducible k-points) to 29 s (2,254 irreducible k-points) on 4 vCPUs (Intel Xeon), summing to 68 s.", "Together these used 66 vCPU-minutes."]}}